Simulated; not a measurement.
{"formula": "ZnGaSnSb3", "space_group": "Imm2", "property": "phonon spectrum", "method": {"name": "harmonic phonons by finite displacements in r²SCAN+rVV10", "program": "The DFT code for the forces and phonopy 4.13 for the dynamical matrices, with our own scripts for the force constants, their interpolation and the sums", "known_error": "In our tests on crystals that r²SCAN makes metals without moments, the entropy at 298 K was typically 2% from the measured one and at worst 13% too low (13 crystals), the highest optical frequency at Γ, without any longitudinal shift, typically 4% and at worst 14% (14), and the zone's boundary wasn't tested. Those tests had phonopy's usual interpolation, and not this one, which hasn't been tested against measurement. It's least sure for the softest sound waves, which it can make too stiff or too soft, and so for the displacements, above all in layers, chains or molecules."}, "notes": ["The force constants are from frozen waves at 12 distinct wavevectors, on a superlattice that is at least 12 Å across.", "The electrons are smeared by 0.15 eV, which weakens any anomaly that comes from the Fermi surface.", "The sums over the modes are given whether or not the crystal survives to each temperature, and leave out anharmonicity, thermal expansion and the electrons' part.", "The k-points can move a metal's low modes far: in our tests a denser mesh raised one by half in one metal, and made a large imaginary one real in another.", "An instability that the Fermi surface causes between the calculated wavevectors could be missed, as could a weak one to a uniform strain.", "The Debye temperature is that of a Debye spectrum with the same mean frequency, and can lie far from the usual one, which rests on the sound waves.", "Wavevectors q are in the reciprocal axes of the conventional cell.", "The values leave out spin–orbit coupling."], "caution": "Some of these results are doubtful; see the notes after them.", "values": {"has_imaginary_modes": false, "highest_frequency_cm-1": 216, "optical_frequencies_at_gamma_cm-1": [40, 43, 51, 53, 112, 130, 177, 178, 181, 196, 198, 200, 208, 209, 216], "frequencies_at_zone_boundary_cm-1": {"q = (0, 0, 1)": [34, 35, 36, 37, 47, 49, 61, 69, 152, 173, 178, 182, 194, 197, 201, 206, 214, 215], "q = (0, 1/2, 1/2)": [35, 38, 43, 48, 61, 64, 115, 126, 144, 172, 175, 180, 182, 187, 198, 200, 204, 215], "q = (1/2, 0, 1/2)": [37, 39, 45, 47, 60, 65, 118, 123, 144, 170, 173, 180, 184, 197, 198, 203, 206, 206], "q = (1/2, 1/2, 0)": [47, 50, 61, 65, 65, 71, 138, 140, 153, 158, 164, 185, 186, 187, 191, 191, 196, 204]}, "dispersion_cm-1": {"(ζ, 0, 0)": {"ζ = 0": [0, 0, 0, 40, 43, 51, 53, 112, 130, 177, 178, 181, 196, 198, 200, 208, 209, 216], "ζ = 1/4*": [32, 42, 42, 48, 62, 67, 74, 115, 129, 169, 177, 183, 189, 197, 199, 202, 208, 213], "ζ = 1/2": [38, 42, 45, 48, 51, 70, 114, 132, 138, 170, 174, 180, 184, 197, 198, 203, 206, 206], "ζ = 3/4*": [35, 38, 40, 41, 50, 73, 96, 98, 138, 163, 179, 183, 191, 197, 199, 203, 207, 213], "ζ = 1": [34, 35, 36, 37, 47, 49, 61, 69, 152, 173, 178, 182, 194, 197, 201, 206, 214, 215]}, "(0, ζ, 0)": {"ζ = 0": [0, 0, 0, 40, 43, 51, 53, 112, 130, 177, 178, 181, 196, 198, 200, 208, 209, 216], "ζ = 1/4*": [32, 40, 42, 50, 63, 67, 69, 115, 129, 170, 180, 181, 187, 198, 199, 201, 207, 216], "ζ = 1/2": [36, 41, 45, 49, 50, 69, 113, 134, 138, 172, 175, 180, 182, 187, 198, 199, 204, 215], "ζ = 3/4*": [35, 37, 39, 41, 51, 73, 96, 96, 138, 164, 179, 182, 189, 198, 198, 201, 207, 215], "ζ = 1": [34, 35, 36, 37, 47, 49, 61, 69, 152, 173, 178, 182, 194, 197, 201, 206, 214, 215]}, "(0, 0, ζ)": {"ζ = 0": [0, 0, 0, 40, 43, 51, 53, 112, 130, 177, 178, 181, 196, 198, 200, 208, 209, 216], "ζ = 1/4*": [11, 11, 16, 40, 43, 50, 52, 106, 135, 177, 178, 182, 196, 198, 200, 208, 211, 216], "ζ = 1/2": [21, 21, 33, 40, 42, 49, 51, 94, 143, 177, 178, 182, 195, 198, 200, 207, 214, 215], "ζ = 3/4*": [29, 30, 38, 40, 48, 48, 50, 80, 149, 174, 178, 182, 195, 197, 201, 206, 214, 215], "ζ = 1": [34, 35, 36, 37, 47, 49, 61, 69, 152, 173, 178, 182, 194, 197, 201, 206, 214, 215]}}, "density_of_states": {"bin_width_cm-1": 20, "percent_of_modes": [0, 4, 20, 11, 2, 4, 9, 1, 12, 25, 12]}, "mean_frequency_cm-1": 133, "mean_frequency_by_element_cm-1": {"Zn": 145, "Ga": 155, "Sn": 126, "Sb": 123}, "debye_temperature_of_the_mean_frequency_K": 254, "widest_gap_cm-1": 0, "zero_point_energy_meV_per_atom": 24.7, "vibrational_free_energy_meV_per_atom": {"50 K": 23, "100 K": 17, "200 K": -8, "298 K": -45, "600 K": -201, "1000 K": -468}, "vibrational_entropy_J_per_K_mol_atoms": {"50 K": 6.9, "100 K": 16.7, "200 K": 31.1, "298 K": 40.5, "600 K": 57.5, "1000 K": 70.2}, "isochoric_heat_capacity_J_per_K_mol_atoms": {"50 K": 10.2, "100 K": 18.1, "200 K": 22.8, "298 K": 23.9, "600 K": 24.7, "1000 K": 24.9}, "isochoric_specific_heat_at_298_K_J_per_g_K": 0.232, "mean_on_site_force_constant_N_per_m": {"Zn": 95, "Ga": 115, "Sn": 139, "Sb": 136}, "rms_displacement_along_one_axis_at_298_K_Å": {"Zn": 0.124, "Ga": 0.114, "Sn": 0.109, "Sb": 0.106}, "rms_displacement_along_one_axis_at_0_K_Å": {"Zn": 0.05, "Ga": 0.047, "Sn": 0.04, "Sb": 0.04}, "rms_displacement_by_axis_at_298_K_Å": {"Zn": {"a": 0.127, "b": 0.119, "c": 0.125}, "Ga": {"a": 0.107, "b": 0.119, "c": 0.115}, "Sn": {"a": 0.11, "b": 0.108, "c": 0.109}, "Sb": {"a": 0.107, "b": 0.107, "c": 0.105}}}, "structure": {"cell": {"a": 4.409, "b": 4.43, "c": 18.604}, "sites": [["Zn", "2a", 0, 0, 0], ["Ga", "2a", 0, 0, 0.3469], ["Sn", "2a", 0, 0, 0.6698], ["Sb", "2b", 0, 0.5, 0.265], ["Sb", "2b", 0, 0.5, 0.5769], ["Sb", "2b", 0, 0.5, 0.9253]], "relaxed_in": "r²SCAN+rVV10", "starting_structure": "a calculated one, made by putting other elements into a structure from the Materials Project or the Crystallography Open Database and relaxing it with the learned potential PET-OMat"}, "ground_state": {"method": "r²SCAN+rVV10", "program": "dft", "energy_above_hull_meV_per_atom": 32, "magnetic_order": "none"}, "notes_on_the_results": {"notes": ["For the interpolation, each force constant is shared among its pair's periodic images, with weights that fall as the seventh power of their distance, and the shares are then adjusted to meet Born and Huang's conditions of rotational invariance and zero stress. That leaves the modes at the superlattice's own wavevectors as they were calculated.", "The zone's boundary is listed only where a wave doubles the cell. The softest mode there has 59% of its kinetic energy on Sb and 24% on Zn, and moves the atoms mostly along a. Zn moves furthest.", "The spectrum has no gap wider than 6 cm⁻¹.", "It's calculated as a metal, without LO–TO splitting, so if the real crystal has a gap, the top of each band of modes may be too low.", "The dispersion's lines are in the reciprocal axes of the conventional cell, and run from Γ up to the wave that doubles the primitive cell. A point with * is interpolated, which is least sure for the lowest branches, and can make a real mode imaginary, or an imaginary one real.", "The remaining notes are on the crystal's structure and ground state.", "The ground state's bands, in r²SCAN+rVV10, touch or overlap only slightly, and that functional can close a real gap."]}, "run_times": {"this_property": ["r²SCAN+rVV10 single point (6 atoms, 512 k-points): 42 s on 4 vCPUs (AMD EPYC).", "r²SCAN+rVV10 single point, 30 runs: from 18 s (6 atoms, 512 k-points) to 53 s (12 atoms, 256 k-points) on 16 vCPUs (AMD EPYC), summing to 16 min.", "r²SCAN+rVV10 single point, 83 runs: from 23 s (12 atoms, 256 k-points) to 2.5 min (24 atoms, 128 k-points) on 16 vCPUs, summing to 95 min.", "phonopy, phonon spectrum and thermal properties from given force constants (6 atoms): 3 s on 4 vCPUs (Intel Xeon).", "phonopy, phonon spectrum and thermal properties from given force constants (6 atoms): 2 s on 1 vCPU (Intel Xeon).", "phonopy, phonon density of states from given force constants (6 atoms): 1 s on 1 vCPU (Intel Xeon).", "phonopy, phonon dispersion from given force constants (6 atoms): 1 s on 1 vCPU (Intel Xeon).", "Together these used 30 vCPU-hours."]}}